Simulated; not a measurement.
{"formula": "RbK4CuAs2", "space_group": "P6_3/mmc", "property": "spin–orbit splittings at the band edges", "method": {"name": "r²SCAN with spin–orbit coupling", "program": "dft", "known_error": "In our tests on 11 semiconductors with no atom heavier than tellurium, r²SCAN's split-off energies were typically 5% under the measured ones (in Carrier and Wei, arXiv:cond-mat/0403409), while its gaps are usually too narrow, and its spin splittings have had only one test against measurement (Sakano et al., arXiv:1205.3005)."}, "notes": ["The bands, and so the gap, were made self-consistent with spin–orbit coupling, with no atom moved.", "The crystal has an inversion, which with time reversal keeps every level twofold, so no band's spins are split."], "caution": "The crystal's structure or ground state is in some doubt; see the notes after the results.", "values": {"r²SCAN_gap_without_the_coupling_eV": 0.68, "r²SCAN_gap_with_the_coupling_eV": 0.67, "valence_top_at": "Γ", "conduction_bottom_at": "Γ", "valence_spin_splitting_meV": 0, "valence_spin_splitting_coefficient_α_eV_Å": 0, "conduction_spin_splitting_meV": 0, "conduction_spin_splitting_coefficient_α_eV_Å": 0}, "structure": {"cell": {"a": 5.736, "c": 18.634}, "sites": [["Rb", "2c", "1/3", "2/3", 0.25], ["K", "4e", 0, 0, 0.145], ["K", "4f", "1/3", "2/3", 0.0494], ["Cu", "2d", "1/3", "2/3", 0.75], ["As", "4f", "1/3", "2/3", 0.6262]], "relaxed_in": "r²SCAN+rVV10", "starting_structure": "a calculated one, made by putting other elements into a structure from the Materials Project or the Crystallography Open Database and relaxing it with the learned potential PET-OMat"}, "ground_state": {"method": "r²SCAN+rVV10", "program": "dft", "energy_above_hull_meV_per_atom": 1, "magnetic_order": "none"}, "notes_on_the_results": {"notes": ["Without the coupling, neither edge is a threefold level that lies clear of the other bands, so no split-off energy is given.", "The remaining notes are on the crystal's structure and ground state.", "At its size, the gap in r²SCAN+rVV10 is typically 20 to 40% too narrow, by our tests, and can be under half the real one."]}, "run_times": {"this_property": ["r²SCAN single point, 2 runs (16 atoms): 23 s (32 k-points) and 42 s (98 k-points) on 4 vCPUs (Intel Xeon).", "r²SCAN single point with band energies (16 atoms, 72 k-points, bands at 47 k-points): 23 s on 16 vCPUs (Intel Xeon).", "r²SCAN single point with band energies (16 atoms, 72 k-points, bands at 8 k-points): 37 s on 4 vCPUs (Intel Xeon).", "r²SCAN+SOC single point with band energies (16 atoms, 50 k-points, with a search for the band edges over many further k-points): 17 s on 16 vCPUs (Intel Xeon).", "Together these used 17 vCPU-minutes."]}}